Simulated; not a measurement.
{"formula": "Ca2Mo3O8", "space_group": "P-1", "property": "refractive index and optical absorption", "method": {"name": "r²SCAN+U by independent particles, moved to HSE06's gap, without excitons, local fields, phonons or spin–orbit coupling", "program": "dft", "known_error": "We have no test on magnets, and in our tests on 54 other crystals with direct gaps over 1.2 eV, it missed the refractive index measured below the gap by 3% on average."}, "notes": ["In a magnet one shift for all transitions is crude, and those within an ion's own shell, which colour many such crystals, are missing.", "The onsets share the error of HSE06's gap. In our one test on a magnet of a 4d or 5d metal HSE06's gap was about 2 eV wider than the measured one, and in 44 magnetic insulators of 3d metals it missed by 0.7 eV on average.", "Coordinates of k are in the reciprocal axes of the conventional cell.", "The remaining notes are on the crystal's structure and ground state.", "The gap in r²SCAN+U may be too narrow, but a U on Mo or W can also open a gap in a crystal that is really a metal.", "r²SCAN+U can choose the wrong magnetic order, or give one to a crystal that really has none.", "With a U, an order of the d orbitals can distort a crystal far more than it really does."], "caution": "Some of these results are doubtful; see the notes after them.", "values": {"refractive_index_at_long_wavelengths": 2.17, "electronic_permittivity": 4.71, "refractive_index_at_589_nm": 2.34, "refractive_index_at_589_nm_by_polarisation": {"at 25° from c": 2.08, "at 7° from a": 2.28, "at 15° from b": 2.63}, "birefringence_at_long_wavelengths": 0.27, "birefringence_at_589_nm": 0.553, "abbe_number": null, "onset_of_direct_absorption_at_1_per_μm_eV": 1.94, "onset_above_band_gap_eV": 0.27, "onset_of_direct_absorption_at_10_per_μm_eV": 3.89, "direct_absorption_at_589_nm_per_μm": 4.8, "efficiency_of_an_ideal_solar_cell_0.5_μm_thick_by_direct_absorption_percent": 21.1}, "structure": {"cell": {"a": 5.213, "b": 6.393, "c": 6.441, "alpha": 119.61, "beta": 107.75, "gamma": 90.31}, "sites": [["Ca", "2i", 0.1584, 0.7231, 0.4442], ["Mo", "1a", 0, 0, 0], ["Mo", "2i", 0.4926, 0.2627, 0.0075], ["O", "2i", 0.0988, 0.1048, 0.7779], ["O", "2i", 0.0991, 0.6765, 0.7897], ["O", "2i", 0.424, 0.0933, 0.2051], ["O", "2i", 0.438, 0.5913, 0.202]], "relaxed_in": "r²SCAN+U (U = 2.7 eV on Mo)", "starting_structure": "a calculated one from the Alexandria database"}, "ground_state": {"method": "r²SCAN+U", "program": "dft", "energy_above_hull_meV_per_atom": 46, "magnetic_order": "ferrimagnetic"}, "notes_on_the_results": {"notes": ["Every transition is moved up by 0.13 eV, which makes the least direct gap 1.74 eV, as in HSE06. The band gap in HSE06 is 1.67 eV, and without a phonon or the flip of a spin nothing is absorbed between the two.", "The transition across r²SCAN+U's least direct gap, at the zone-boundary point k = (0.5, 0, 0), is weak: its Kane energy 2|p|²/m is 0.06 eV, as a mean over polarisations. The first transition at that point whose mean Kane energy is 1 eV or more lies 2.91 eV higher.", "Some polarisation reaches 1 per μm at 1.81 eV, and at 2.02 eV all of them do, a spread of 0.21 eV. The first polarisation lies at 42° from b and the last at 10° from a, 81° apart.", "Up to 9 eV, the mean ε₂, smoothed by 0.1 eV, has peaks of 1.1 at 2.4 eV, 2.6 at 4.5 eV, 5.8 at 7.3 eV and 6.1 at 8.2 eV.", "Light of 589 nm lies above the direct gap, so the index there is the real part of a complex one, which we haven't tested and which can change fast with the wavelength. The mean index doesn't rise from 656 nm to 486, where it is 2.35 and 2.12, so it has no Abbe number.", "Sunlight (AM1.5G) offers 23.5 mA/cm² above the band gap of 1.67 eV, of which a film 500 nm thick on a mirror, with no reflection at its front, absorbs 16.8 by direct transitions. With only the radiative loss of a perfect absorber with that gap, a film's efficiency would be 21.1%.", "HSE06 can hold up moments and open a false gap in a compound of a 4d or 5d metal that is really a metal, as many ruthenates and molybdates are.", "The remaining notes are on the crystal's structure and ground state.", "The crystal's relaxation began in space group C2/m with 13 atoms in the primitive cell, and didn't keep that symmetry.", "Learned potentials relaxed some other structures of this formula and put them higher, and DFT didn't calculate them, so one may still be lower.", "Against the structure on which the magnetic orders were first compared, the lowest one's relaxation strains the crystal by up to 1.7%.", "A U works against bonds between atoms of Mo or W, and favours moments in their place. In this crystal, atoms of Mo or W have moments, and their polyhedra share edges or faces. Not all such neighbours really bond. But if these do, their moments, their couplings and the gap may be false, and a form with shorter bonds may be more stable. An oxide may also seem much more stable than it is: of 36 with such moments, the U lowered the energy above the hull in 28, and by over 100 meV per atom in 11."]}, "run_times": {"this_property": ["HSE06 single point with band energies, 2 runs (13 atoms, 48 k-points, bands at 6 k-points, spin-polarised): 41 to 46 s each on 16 vCPUs (AMD EPYC).", "PBEsol+U single point, 2 runs (13 atoms, 3×3×3 k-mesh, spin-polarised): 8 to 10 s each on 4 vCPUs (AMD EPYC).", "PBEsol+U search for the lowest filling of the orbitals (13 atoms, 3×3×3 k-mesh, spin-polarised, light settings): 68 s on 4 vCPUs (AMD EPYC).", "r²SCAN+U single point with independent-particle optics (13 atoms, 252 k-points, 126-point k-mesh for the optics, 120 bands, k·p interpolation between the k-points, spin-polarised): 57 s on 16 vCPUs (AMD EPYC).", "r²SCAN+U single point with independent-particle optics (13 atoms, 252 k-points, 1 k-point for the optics, 44 empty bands, spin-polarised): 64 s on 16 vCPUs (AMD EPYC).", "Together these used 61 vCPU-minutes."]}}